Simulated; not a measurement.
{"formula": "Ga4SnTe7", "space_group": "Pc", "property": "spin–orbit splittings at the band edges", "method": {"name": "r²SCAN with spin–orbit coupling", "program": "dft", "known_error": "In our tests on 11 semiconductors with no atom heavier than tellurium, r²SCAN's split-off energies were typically 5% under the measured ones (in Carrier and Wei, arXiv:cond-mat/0403409), while its gaps are usually too narrow, and its spin splittings have had only one test against measurement (Sakano et al., arXiv:1205.3005)."}, "notes": ["The bands, and so the gap, were made self-consistent with spin–orbit coupling, with no atom moved.", "Coordinates of k are in the reciprocal axes of the conventional cell.", "The remaining notes are on the crystal's structure and ground state.", "The gap in r²SCAN+rVV10 is typically 20 to 30% too narrow, by our tests.", "With spin–orbit coupling a gap in r²SCAN+rVV10 is usually too narrow, so it needn't be nearer the real one than the gap without."], "caution": "The crystal's structure or ground state is in some doubt; see the notes after the results.", "values": {"r²SCAN_gap_without_the_coupling_eV": 1.32, "r²SCAN_gap_with_the_coupling_eV": 1.16, "valence_top_at": "near k = (0, 0.02, 0)", "conduction_bottom_at": "near k = (0.01, 0.5, −0.48)", "valence_spin_splitting_meV": 15, "valence_spin_splitting_coefficient_α_eV_Å": 0.41, "conduction_spin_splitting_meV": 3}, "structure": {"cell": {"a": 8.204, "b": 7.231, "c": 14.153, "beta": 107.3}, "sites": [["Ga", "2a", 0, 0.0647, 0], ["Ga", "2a", 0.2492, 0.422, 0.5067], ["Ga", "2a", 0.3742, 0.2462, 0.2438], ["Ga", "2a", 0.5014, 0.0746, 0.0039], ["Sn", "2a", 0.8479, 0.3557, 0.1941], ["Te", "2a", 0.0914, 0.0521, 0.1946], ["Te", "2a", 0.2083, 0.2473, 0.921], ["Te", "2a", 0.378, 0.4116, 0.696], ["Te", "2a", 0.4908, 0.2687, 0.4407], ["Te", "2a", 0.6126, 0.0474, 0.1987], ["Te", "2a", 0.7274, 0.2736, 0.9544], ["Te", "2a", 0.9504, 0.2727, 0.4311]], "relaxed_in": "r²SCAN+rVV10", "starting_structure": "a guess, made by putting other elements into another crystal's structure, and relaxing or resizing it with learned potentials"}, "ground_state": {"method": "r²SCAN+rVV10", "program": "dft", "energy_above_hull_meV_per_atom": 14, "magnetic_order": "none"}, "notes_on_the_results": {"notes": ["Without the coupling, neither edge is a threefold level that lies clear of the other bands, so no split-off energy is given.", "Spins at the valence edge: the band's two branches lie 15 meV apart. The edge lies 0.018 Å⁻¹ from Γ, where time reversal makes them meet, and 3.9 meV higher than the band there. Near Γ they part by 2αk, with a linear coefficient α of 0.41 eV Å along [0 1 0], 0.21 roughly along [3 0 1], and next to nothing at right angles to both. The spins keep mostly to one axis, roughly along [1 0 1]. Their component along it makes up 96% of their squared length, with each direction of k weighted by its splitting squared. But the spin–orbit field that splits the branches keeps less to one axis than the spins do, since they follow it more fully along some axes than along others. The field's share, which is the largest α² over the sum of α² along α's three principal axes, is 80%, and counts as the overall share. Rashba's pattern makes up 64% of the spins' squared length, with the same weights.", "Spins at the conduction edge: the band's two branches lie 3.3 meV apart. The edge lies 0.015 Å⁻¹ from the zone-boundary point k = (0, 0.5, 0.5), where time reversal makes them meet, and 3.3 meV lower than the band there. That is more than the splitting, so the edge has been moved by something else, and no linear coefficient describes it.", "The remaining notes are on the crystal's structure and ground state.", "The ground state's band edges weren't searched for again with spin–orbit coupling, so its gap with that may be too wide."]}, "run_times": {"this_property": ["r²SCAN single point (24 atoms, 12 k-points): 30 s on 4 vCPUs (AMD EPYC).", "r²SCAN single point (24 atoms, 48 k-points): 30 s on 16 vCPUs (AMD EPYC).", "r²SCAN single point with band energies, 4 runs (24 atoms, 12 k-points): from 19 s (bands at 11 k-points) to 57 s (bands at 35 k-points) on 16 vCPUs, summing to 2.5 min.", "r²SCAN+SOC single point with band energies (24 atoms, 12 k-points, with a search for the band edges over many further k-points): 5.0 min on 16 vCPUs (AMD EPYC).", "Together these used 2.2 vCPU-hours."]}}